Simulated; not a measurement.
{"formula": "La3Ag3Au", "space_group": "Imm2", "property": "orbital make-up of the electronic states", "method": {"name": "r²SCAN, with Löwdin's projections of the states", "program": "our DFT code", "known_error": "In our tests on 61 crystals, our DFT code and VASP agreed within 0.05 eV on a centre and 1 point on a share nine times in ten, but another choice of orbitals often changes a share by 10 to 60% of itself, and typically moves a centre by 0.1 eV, or by 0.3 for an early metal's d and 0.7 for a metal's p."}, "notes": ["Our DFT code projects the states on free atoms' orbitals, made orthogonal by Löwdin's method, and our own script averages over energy, so counts and shares are approximate.", "A shell's centre is the mean energy of the middle 80% of its filled states, over all its element's atoms, and its marks are the means around their 10% and 90% points. Its count includes its share of the bonds, so a formally empty shell has one too.", "Energies are from the Fermi level, and states are counted down to −12 eV, or −17 for La 5d. A shell may have gaps between its marks, so its centre is a mean and needn't be a level. Weight in a distant band can pull a mark far out, and the centre too.", "Densities of states are of both spins, and are converged to about 5%, except beside narrow peaks and in dips. Those at the Fermi level are averaged over about 0.1 eV, so beside a steep edge they take in its tail.", "The rest of the states lies in shells that aren't named, such as most elements' outer s, or in no orbital, as between the atoms. Most metals' empty p shells aren't projected on, so their neighbours' counts and shares take in part of that weight.", "The d shell of La is wide enough to take in part of the neighbours' states, so its weight in the filled states and at the Fermi level can be too high.", "The f shell of La is empty in the free atom, so its count is mixed in from other states, and its weight in the filled states and at the Fermi level depends much on the projection.", "These states are calculated without spin–orbit coupling, which would split Au 5d."], "caution": "The crystal's structure or ground state is in some doubt; see the notes after the results.", "values": {"filled_shells": {"La 5d": {"electrons_per_atom": 2.2, "centre_eV": -1.75, "lower_mark_eV": -5.3, "upper_mark_eV": -0.2}, "La 4f": {"electrons_per_atom": 0.1, "centre_eV": -1.8, "lower_mark_eV": -5.4, "upper_mark_eV": -0.1}, "Ag 4d": {"electrons_per_atom": 9.7, "centre_eV": -5.11, "lower_mark_eV": -5.8, "upper_mark_eV": -4.2}, "Au 5d": {"electrons_per_atom": 9.6, "centre_eV": -4.89, "lower_mark_eV": -5.9, "upper_mark_eV": -3.9}}, "states_at_the_fermi_level_per_eV_per_atom": 0.81, "mean_states_per_eV_per_atom_in_ranges_from_the_fermi_level": {"−1.5 to 0 eV": 0.58, "−0.3 to 0 eV": 0.87, "0 to 0.3 eV": 0.78, "0 to 1.5 eV": 1.13}, "shares_at_the_fermi_level_percent": {"La 5d": 66, "La 4f": 6, "Ag 4d": 2, "Au 5d": 1, "the rest": 24}, "states_at_the_fermi_level_per_eV_per_atom_of_its_element": {"La 5d": 1.26, "La 4f": 0.12, "Ag 4d": 0.04, "Au 5d": 0.055}}, "structure": {"cell": {"a": 3.893, "b": 4.686, "c": 20.747}, "sites": [["La", "2a", 0, 0, 0], ["La", "2a", 0, 0, 0.3746], ["La", "2b", 0, 0.5, 0.1805], ["Ag", "2a", 0, 0, 0.5425], ["Ag", "2a", 0, 0, 0.8259], ["Ag", "2b", 0, 0.5, 0.7518], ["Au", "2b", 0, 0.5, 0.6199]], "relaxed_in": "r²SCAN", "starting_structure": "a calculated one from the Alexandria database"}, "ground_state": {"method": "r²SCAN", "program": "our DFT code", "energy_above_hull_meV_per_atom": 48, "magnetic_order": "ferromagnetic", "kind_of_order_is_decided_in_this_method": false}, "repeats": [{"of": "the analysis of the shells", "report": ["Our own script projected VASP's r²SCAN states of our DFT code's structure on free atoms' orbitals, made orthogonal by Löwdin's method, so counts and shares are approximate.", "Filled states per atom, of the shells that this analysis covers, with their centre, and in brackets their mean energies around the 10% and the 90% mark: La 5d, 2.2 electrons at −1.75 eV (−5.26 to −0.16); La 4f, 0.1 electrons at −1.87 eV (−5.43 to −0.12); Ag 4d, 9.7 electrons at −5.11 eV (−5.83 to −4.25); Au 5d, 9.6 electrons at −4.92 eV (−5.91 to −3.97).", "Energies are from the Fermi level, and states are counted down to −12 eV, or −17 for La 5d. A shell may have gaps between its marks, and a little weight in a distant band can pull either one far out. The d shell of La is wide enough to take in part of its neighbours' states, so its count can be too high. The f shell of La is empty in the free atom, so what is counted in it is mixed in from other states, and depends much on the projection."]}, {"of": "the analysis of the Fermi level", "report": ["Our own script projected VASP's r²SCAN states of our DFT code's structure on free atoms' orbitals, made orthogonal by Löwdin's method, so counts and shares are approximate.", "States at the Fermi level, per eV and per atom of each element: La 5d 1.258, La 4f 0.126, Ag 4d 0.040 and Au 5d 0.054. So the states there are 67% La 5d, 7% La 4f, 2% Ag 4d, 1% Au 5d and 23% in other orbitals. The d shell of La is wide enough to take in part of its neighbours' states, so its share can be too high. The f shell of La is empty in the free atom, so its share depends much on the projection.", "All the states, of both spins, per eV and atom: 0.807 at the Fermi level. Below it they average 0.872 over 0.3 eV and 0.575 over 1.5 eV, and above it 0.773 and 1.131.", "Within 1.5 eV of the Fermi level, and averaged over about 0.1 eV, that density is highest (2.19) at the upper end of that range. It is lowest (0.26) at −0.95 eV."]}], "notes_on_the_results": {"notes": ["Within 1.5 eV of the Fermi level the density of states, per eV and atom and averaged over about 0.1 eV, is highest (2.19) at the upper end of that range. Within 1.5 eV of the Fermi level it is lowest (0.26) at −0.95 eV.", "The remaining notes are on the crystal's structure and ground state.", "The magnetic order is undecided, since a rougher run with opposed spins, which are slight within the atomic spheres, ended near or below parallel spins and wasn't followed up. DFT often gives a metal weak moments that the real one lacks, so this one's may not be real."]}, "run_times": {"this_property": ["Our DFT code, r²SCAN single point with density of states, 2 runs (7 atoms, 9×9×9 k-mesh, 17×17×17 k-mesh for the density of states, spin-polarised): 3.5 to 5.7 min each on 16 vCPUs (AMD EPYC)."]}}